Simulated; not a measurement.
{"formula": "Ba8IrPt2Au", "space_group": "Cmmm", "property": "Mössbauer parameters", "of": {"nucleus": "197Au"}, "method": {"name": "r²SCAN", "program": "dft", "known_error": "Those of linear gold(I) were 11 to 38% too small, and those of square-planar gold(III) up to 1.9 mm/s off, most of all where the measured one is near zero."}, "notes": ["Spin–orbit coupling is left out, which can move the gradients at and beside Ir, Pt and Au. In our tests it moved some heavy elements' by next to nothing, and Bi's in Bi₂Se₃ by over half.", "The line was fitted to shifts from −1.47 to +2.45 mm/s, so one outside that range may be further off."], "structure": {"cell": {"a": 10.637, "b": 10.68, "c": 9.334}, "sites": [["Ba", "4i", 0, 0.2918, 0], ["Ba", "4j", 0, 0.3097, 0.5], ["Ba", "8o", 0.2011, 0, 0.2348], ["Ir", "2a", 0, 0, 0], ["Pt", "4l", 0, 0.5, 0.2466], ["Au", "2d", 0, 0, 0.5]], "relaxed_in": "r²SCAN", "starting_structure": "a calculated one from the Alexandria database"}, "values": {"sites": {"Au": {"isomer_shift_mm_per_s": null, "quadrupole_splitting_mm_per_s": 1.28, "Vzz_1e21_V_per_m2": 11.6, "asymmetry": 0.48, "Vzz_axis": "along c"}}}, "ground_state": {"method": "r²SCAN", "program": "dft", "energy_above_hull_meV_per_atom": null, "magnetic_order": "none"}, "notes_on_the_results": {"notes": ["The parameters are for atoms at rest. Velocities are for the γ ray of 77.3 keV. The splitting has the sign of eQVzz, for the ground level's tabulated quadrupole moment Q of +547 mb (Stone, IAEA, INDC(NDS)-0833, 2021).", "At Au the isomer shift comes out as +8.80 mm/s.", "By Löwdin's projections in the DFT code, Au's d orbitals hold 9.71 electrons, and dxy + dx²−y² − (dxz + dyz)/2 − dz² is 0.00, with z along the axis of Vzz. These counts move charge from anions to cations, so they compare only between sites with like neighbours, and to about 0.03 electron. A positive imbalance makes Vzz more positive, but uneven p orbitals, which aren't counted, often outweigh it.", "The isomer shift is against a source in Pt, from the density at the nucleus by a straight line that is fitted to the measured shifts of 12 sites. It misses those by nearly a fifth of their range, so the shift isn't given as a value.", "The remaining notes are on the crystal's structure and ground state.", "The crystal's relaxation began in space group P2/m with 12 atoms in the primitive cell, and ended within 0.03 Å of the higher symmetry of space group Cmmm.", "We don't give the energy above the hull, which is in doubt."]}, "run_times": {"this_property": ["r²SCAN single point with electric field gradients (12 atoms, 360 k-points): 3.7 min on 4 vCPUs (Intel Xeon).", "r²SCAN single point with electric field gradients on a coarser k-mesh as a check (12 atoms, 200 k-points): 74 s on 4 vCPUs (Intel Xeon).", "r²SCAN single point (12 atoms, 200 k-points): 30 s on 16 vCPUs (AMD EPYC).", "Together these used 28 vCPU-minutes."]}}